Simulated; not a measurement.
{"formula": "Y2ZrPt9", "space_group": "P4/mmm", "property": "optical response and colour of a metal", "method": {"name": "r²SCAN", "program": "dft", "known_error": "In our tests on 21 metals, its reflectance near 633 nm missed the measured one by 4 percentage points in the median, but by 19 to 28 in copper, TiN and AuAl₂, and in an earlier test by 38 in VN."}, "notes": ["The spectrum is that of independent particles, without local fields or spin–orbit coupling. The free electrons' damping isn't calculated, but taken as 0.1 eV. The transitions between bands are smeared by 0.1 eV, and their lifetimes, which would smooth peaks and dips, are left out.", "A reflectance is a flat surface's at normal incidence, and the colour is that of its mirror reflection in daylight. They and ε are means over polarisations. The film is free-standing and has that mean ε, and the sunlight is AM1.5G. The sphere is far smaller than the wavelength, and a value for a range is a mean over photon energy.", "The lowest plasmon is taken as the first energy at which ε₁ rises through zero with an ε₂ under 2, or under 5 if that zero is sharp. The strongest peak of energy loss can lie far higher. Over 8 eV ε₁ often grazes zero, so the plasmon can be many eV wide, and another zero could have counted. Its energy hasn't been tested against measurement."], "structure": {"cell": {"a": 4.071, "c": 12.217}, "sites": [["Y", "2g", 0, 0, 0.3325], ["Zr", "1a", 0, 0, 0], ["Pt", "1c", 0.5, 0.5, 0], ["Pt", "2e", 0, 0.5, 0.5], ["Pt", "2h", 0.5, 0.5, 0.3296], ["Pt", "4i", 0, 0.5, 0.1595]], "relaxed_in": "r²SCAN", "starting_structure": "a calculated one from the Alexandria database"}, "values": {"unscreened_plasma_energy_of_free_electrons_eV": 4.14, "least_unscreened_plasma_energy_over_polarisations_eV": 4.07, "polarisation_of_plasmon_and_onset": "none, as they are those of the mean ε", "lowest_plasmon_eV": 12.94, "interband_onset_eV": null, "reflectance_percent": {"450 nm": 63, "550 nm": 61, "633 nm": 56, "650 nm": 56}, "permittivity_at_633_nm": {"ε1": 23, "ε2": 31}, "interband_ε2": {"0.5 eV": 13, "0.75 eV": 14, "1 eV": 10, "1.25 eV": 21, "1.5 eV": 16, "2 eV": 31, "3 eV": 23, "5 eV": 11}, "colour_CIELAB": {"L*": 82, "a*": -2, "b*": -3, "C*": 4}, "sunlight_absorbed_by_an_opaque_piece_percent": 45, "daylight_through_a_10_nm_film_percent": 10, "width_of_hyperbolic_range_eV": 0.0, "absorption_of_a_small_sphere_in_water_um2_per_um3": {"400 to 700 nm": 7.4, "700 to 1350 nm": 3.1}, "mean_interband_ε2_from_800_to_2500_nm": 15}, "ground_state": {"method": "r²SCAN", "program": "dft", "energy_above_hull_meV_per_atom": 0, "magnetic_order": "none"}, "notes_on_the_results": {"notes": ["The free electrons' plasma energy is 4.14 eV (4.2 across c and 4.1 along c). The mean ε₁ first rises through zero at 0.83 eV, but with an ε₂ of 16 that is too damped to count as a plasmon. The lowest zero that is sharp, or has little loss, is the plasmon at 12.94 eV.", "Up to 8 eV, the mean ε₂ of the transitions between bands has a local peak of 41 at 2.3 eV. It is already over 1 at 0.3 eV, the lowest energy that is looked at, so no onset is given. A clear window, in which it stays under 1 just above the plasmon, is looked for only where the plasmon lies under 5 eV.", "Between 0.5 and 5 eV, a small sphere of it in water absorbs with its most prominent peak at 0.85 eV, where its cross-section for each volume is 5.4 μm² per μm³ and ε is 1.4 + 14i for the polarisation that absorbs most. By 5 eV that cross-section has risen further, to 49. The sphere's plasmon needs ε₁ near −3.5 and a small ε₂.", "From 2.52 eV to 2.57 eV, ε₁ is negative for one polarisation and positive for another. But to count as hyperbolic it has to be larger in size than ε₂ in both, and no such range is 0.05 eV wide. Within that stretch it comes nearest at 2.54 eV, where ε is −1.6 + 38i across c and 1.3 + 36i along c."]}, "run_times": {"this_property": ["r²SCAN single point with independent-particle optics (12 atoms, 288 k-points, 220 bands, k·p interpolation between the k-points): 3.5 min on 4 vCPUs (AMD EPYC)."]}}